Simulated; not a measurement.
{"material": "amorphous SiO₂/largely crystalline HfO₂ with an oxide layer of 50% Pa and 50% Ta, at 3.6×10¹⁴ cations/cm²", "family": "thinner and thicker dipole layers between amorphous silica and largely crystalline hafnia", "design": {"dopant": "Ta", "codopant": "Pa", "share": 50, "cations": 4}, "added_cations_1e14_per_cm2": {"Pa": 1.81, "Ta": 1.81}, "method": "Learned potentials made this structure. NEP89 quenched the two films, and PET-MAD relaxed them, and then, with every mass set to 25 u, melted the middle of the stack at 5000 K, held it at 3200 K for 4.5 ps, cooled it to 1400 K in 9 ps and then to 100 K, and relaxed it. r²SCAN at 500 eV (PAW, Γ point, dipole correction) then relaxed it for up to 12 steps, towards 0.12 eV/Å. Atoms tagged 0 stayed where the potentials put them, and those tagged 2 moved as one body. The undoped stacks' and crystalline oxides' values were calculated beforehand in the DFT code, with the same PAW files. A threshold shift is the vacuum step of a blank, which is the same stack with a layer of HfO₂, less this stack's. The blank's layer has as many cations as this one. What HSE06 adds to the blank is taken from a blank with eight. No cell was tested for whether bonds still join the silica to the hafnia.", "check_against_measurements": "At this dose the method failed its check. With La, Al and Y, mean shifts from the blank were 0.165 V off, where predicting no shift gives 0.166, though the three came out in the measured order. From the stack with no layer, which wasn't the check's zero, they were 0.05 V off. The measured values were interpolated or scaled from other doses, and the other elements and quantities are unchecked at this one. No measured shift was compared for Pa. Measured with Ta alone, in other stacks: about +0.1 V from a cap of unknown dose (Sato et al., VLSI Symposium 2008).", "limits": "There is no silicon channel, gate metal or fixed charge, and the layer was put at the interface by hand. The potentials have no explicit long-range electrostatics. PET-MAD's energies favour large dipoles more than r²SCAN's do, so it probably exaggerates differences between layers. The slab's free faces can set its gap. The melt's height is fixed by an assumed volume for each oxide, which the added thickness mostly repeats.", "note": "This is one small glass. Its step scatters from glass to glass by 0.6 to 1.2 V, depending on the layer, so only the mean of many is a prediction. A state's shares are as the DFT code divides it among the atoms, and another division would give other shares.", "zero_of_the_shifts": "The blank only adds HfO₂ to HfO₂, which should shift nothing, yet its vacuum step lies 0.21 ± 0.05 V from that of the stack with no layer, for an unknown cause. So the zero of these shifts is unsure by about that much, and those from the blank were mostly more negative than the measured ones.", "threshold_shift_of_all_cells_V": {"mean": -0.216, "standard_error": 0.064, "cells": 125, "mean_from_the_stack_with_no_layer": -0.003}, "r2SCAN": {"vacuum_step_hafnia_less_silica_eV": -1.514, "slab_gap_eV": 2.628, "highest_filled_state_shares": {"O": 0.95, "Si": 0.0, "Hf": 0.05, "Pa": 0.0, "Ta": 0.0}, "lowest_empty_state_shares": {"O": 0.07, "Si": 0.0, "Hf": 0.0, "Pa": 0.92, "Ta": 0.0}, "threshold_shift_V": -0.188, "largest_force_left_eV_per_angstrom": 0.081, "dopants": {"Pa": {"effective_coordination_number": 4.48, "oxygen_bond_angstrom": 2.114, "share_of_its_oxygens_on_Si": 0.5, "share_of_its_oxygens_on_Hf": 0.5}, "Ta": {"effective_coordination_number": 4.98, "oxygen_bond_angstrom": 1.94, "share_of_its_oxygens_on_Si": 0.36, "share_of_its_oxygens_on_Hf": 0.55}}, "Si_O_Si_bridges": 38, "oxygens_on_one_Si": 20, "O_O_bonds": 0}, "structure_from_the_learned_potentials": {"cell_angstrom": [10.5, 10.5, 28.0], "elements": "O Si Si O O Si Si O O Si O O Si O O O O O Si O O O O O O O O O Si O O Si O O O Si Si O O O Si O O O Si O O Si O O Si Si Si O Si O O O O Si O O Si Si Si O Si Si O O O O O O Hf O Hf Hf O O O O Hf Hf O Hf O O O O O O Hf Hf O O Hf Hf O O Hf O O Hf Hf O O O O Hf Hf O O Hf O O Hf O O O O O Hf O O Hf O Hf O Hf O O O O Hf O O O Hf O O O O Hf O Pa O O O O O O Pa O O Ta Ta O", "tags": "01110100000101101000111101010101000000001111011110100011100101011101100111221122212122111222121122112212222111121121112212121211122222121122112111111111111111", "positions_angstrom": [[0.079, 10.281, 7.584], [3.618, 2.304, 15.216], [8.043, 4.931, 10.718], [0.899, 3.936, 9.784], [1.404, 2.57, 7.38], [6.757, 2.751, 9.095], [5.028, 10.358, 6.948], [2.867, 2.865, 5.27], [10.083, 4.404, 7.604], [9.795, 4.608, 5.992], [2.537, 8.238, 8.352], [6.87, 1.229, 9.676], [1.362, 2.436, 5.759], [6.746, 8.023, 12.885], [2.862, 7.076, 15.339], [9.0, 10.304, 5.425], [7.517, 0.066, 12.933], [5.268, 10.115, 8.527], [1.043, 3.939, 8.18], [8.203, 4.44, 5.641], [8.146, 9.468, 9.097], [3.789, 2.064, 11.823], [6.688, 10.056, 15.471], [0.527, 8.941, 9.909], [4.459, 1.349, 6.645], [3.651, 3.896, 14.886], [0.972, 0.906, 5.368], [4.684, 7.206, 11.539], [0.024, 10.211, 5.946], [0.559, 5.067, 12.115], [4.045, 9.175, 6.415], [4.998, 3.056, 11.522], [6.815, 3.069, 7.424], [0.403, 8.743, 5.425], [2.076, 5.134, 7.785], [9.358, 0.05, 8.636], [3.682, 5.298, 8.007], [0.218, 3.483, 5.232], [10.279, 6.094, 5.542], [7.656, 1.917, 5.305], [5.054, 5.794, 10.829], [4.491, 9.605, 12.636], [6.267, 2.673, 12.465], [1.585, 0.302, 11.518], [0.621, 7.326, 6.165], [4.107, 5.534, 9.545], [6.184, 9.265, 10.692], [5.514, 8.564, 11.958], [6.658, 5.77, 10.521], [2.228, 7.192, 5.955], [5.622, 8.988, 16.151], [4.264, 2.882, 6.116], [7.805, 0.562, 6.17], [8.265, 0.832, 7.715], [0.254, 10.123, 10.975], [5.397, 3.196, 9.919], [7.948, 3.609, 9.778], [6.435, 10.212, 6.166], [4.238, 3.925, 7.373], [0.407, 5.317, 10.524], [4.31, 6.599, 7.254], [1.337, 6.532, 10.036], [3.308, 7.849, 6.964], [1.397, 6.489, 15.824], [1.144, 7.778, 9.021], [9.929, 0.683, 10.011], [7.058, 3.302, 5.853], [6.657, 10.133, 9.45], [4.68, 4.65, 11.952], [5.545, 3.432, 5.236], [0.199, 7.421, 7.75], [9.139, 6.829, 13.91], [8.4, 4.664, 12.287], [7.02, 5.947, 17.475], [4.12, 3.77, 21.242], [0.239, 3.773, 22.717], [2.098, 9.235, 15.856], [5.549, 5.516, 18.597], [5.536, 5.525, 20.76], [3.006, 5.52, 20.954], [2.68, 0.269, 22.765], [5.589, 7.651, 15.248], [6.784, 2.019, 22.343], [10.484, 5.394, 18.547], [8.258, 5.52, 20.955], [6.785, 9.018, 22.343], [2.142, 8.842, 18.122], [0.576, 7.852, 16.192], [4.078, 9.568, 16.376], [7.93, 7.268, 22.767], [5.489, 3.773, 22.715], [5.533, 2.023, 20.757], [2.784, 3.975, 17.574], [1.535, 9.018, 22.344], [7.225, 2.264, 15.636], [1.292, 2.735, 16.879], [1.535, 5.519, 22.345], [4.122, 7.27, 21.244], [6.879, 0.866, 18.051], [9.357, 1.972, 17.032], [1.535, 2.019, 22.343], [0.239, 0.273, 22.716], [4.195, 3.762, 19.092], [9.372, 3.77, 21.243], [9.371, 7.272, 21.243], [0.238, 7.274, 22.719], [0.284, 2.024, 20.759], [9.437, 3.702, 19.148], [5.925, 8.691, 17.688], [4.117, 8.99, 18.533], [7.697, 4.23, 16.628], [3.007, 9.019, 20.955], [6.568, 3.599, 18.205], [0.25, 1.752, 15.382], [7.93, 0.269, 22.765], [1.954, 9.723, 14.029], [6.577, 1.466, 13.951], [4.321, 5.317, 16.985], [2.68, 7.267, 22.767], [3.006, 2.022, 20.954], [9.902, 7.277, 19.011], [8.257, 9.02, 20.955], [3.039, 0.449, 12.835], [2.681, 3.769, 22.768], [9.481, 4.999, 16.892], [9.371, 0.271, 21.242], [1.616, 5.685, 17.25], [5.362, 2.006, 18.578], [0.89, 0.103, 16.648], [4.12, 0.271, 21.242], [5.488, 0.274, 22.716], [0.286, 5.524, 20.76], [8.257, 2.021, 20.953], [5.488, 7.273, 22.718], [0.11, 9.073, 18.321], [0.285, 9.023, 20.759], [9.248, 0.401, 14.93], [9.81, 3.343, 14.429], [6.786, 5.519, 22.344], [5.536, 9.023, 20.76], [4.294, 7.099, 19.164], [4.613, 1.315, 14.403], [7.931, 3.769, 22.767], [0.185, 2.222, 18.626], [4.192, 0.397, 19.135], [4.738, 5.774, 14.857], [1.476, 3.87, 19.051], [3.984, 2.289, 16.845], [6.517, 4.854, 15.027], [8.899, 9.427, 17.207], [2.2, 1.762, 14.572], [0.853, 5.52, 14.705], [8.506, 8.926, 13.651], [9.879, 9.43, 12.16], [10.032, 0.335, 19.137], [8.113, 0.494, 16.675], [9.838, 5.056, 13.552], [9.369, 5.718, 10.186]]}, "structure_after_r2SCAN": {"cell_angstrom": [10.5, 10.5, 28.0], "elements": "O Si Si O O Si Si O O Si O O Si O O O O O Si O O O O O O O O O Si O O Si O O O Si Si O O O Si O O O Si O O Si O O Si Si Si O Si O O O O Si O O Si Si Si O Si Si O O O O O O Hf O Hf Hf O O O O Hf Hf O Hf O O O O O O Hf Hf O O Hf Hf O O Hf O O Hf Hf O O O O Hf Hf O O Hf O O Hf O O O O O Hf O O Hf O Hf O Hf O O O O Hf O O O Hf O O O O Hf O Pa O O O O O O Pa O O Ta Ta O", "tags": "01110100000101101000111101010101000000001111011110100011100101011101100111221122212122111222121122112212222111121121112212121211122222121122112111111111111111", "positions_angstrom": [[0.079, 10.281, 7.584], [3.521, 2.368, 15.178], [8.006, 4.977, 10.697], [0.876, 3.942, 9.783], [1.404, 2.57, 7.38], [6.732, 2.773, 9.09], [5.028, 10.358, 6.948], [2.867, 2.865, 5.27], [10.083, 4.404, 7.604], [9.795, 4.608, 5.992], [2.537, 8.238, 8.352], [6.858, 1.253, 9.673], [1.362, 2.436, 5.759], [6.692, 8.075, 12.898], [2.784, 7.142, 15.326], [9.0, 10.304, 5.425], [7.477, 0.074, 12.88], [5.268, 10.115, 8.527], [1.043, 3.939, 8.18], [8.203, 4.44, 5.641], [8.146, 9.482, 9.124], [3.721, 2.149, 11.809], [6.614, 10.095, 15.417], [0.508, 8.949, 9.897], [4.459, 1.349, 6.645], [3.501, 3.971, 14.895], [0.972, 0.906, 5.368], [4.645, 7.258, 11.542], [0.024, 10.211, 5.946], [0.52, 5.079, 12.099], [4.045, 9.175, 6.415], [4.956, 3.102, 11.497], [6.815, 3.069, 7.424], [0.403, 8.743, 5.425], [2.076, 5.134, 7.785], [9.358, 0.05, 8.636], [3.682, 5.298, 8.007], [0.218, 3.483, 5.232], [10.279, 6.094, 5.542], [7.656, 1.917, 5.305], [5.029, 5.85, 10.824], [4.479, 9.684, 12.629], [6.219, 2.683, 12.43], [1.609, 0.32, 11.46], [0.621, 7.326, 6.165], [4.089, 5.561, 9.547], [6.165, 9.289, 10.685], [5.478, 8.617, 11.951], [6.629, 5.834, 10.506], [2.228, 7.192, 5.955], [5.541, 9.043, 16.11], [4.264, 2.882, 6.116], [7.805, 0.562, 6.17], [8.265, 0.832, 7.715], [0.261, 10.15, 10.948], [5.36, 3.213, 9.898], [7.906, 3.647, 9.779], [6.435, 10.212, 6.166], [4.238, 3.925, 7.373], [0.378, 5.326, 10.504], [4.31, 6.599, 7.254], [1.32, 6.541, 10.039], [3.308, 7.849, 6.964], [1.305, 6.574, 15.784], [1.139, 7.784, 9.018], [9.932, 0.71, 9.995], [7.058, 3.302, 5.853], [6.654, 10.157, 9.447], [4.673, 4.698, 11.943], [5.545, 3.432, 5.236], [0.199, 7.421, 7.75], [9.106, 6.917, 13.808], [8.334, 4.715, 12.27], [6.928, 5.999, 17.452], [3.998, 3.83, 21.18], [0.116, 3.833, 22.654], [2.022, 9.307, 15.84], [5.439, 5.564, 18.549], [5.413, 5.585, 20.697], [2.883, 5.58, 20.892], [2.558, 0.329, 22.702], [5.482, 7.7, 15.217], [6.661, 2.079, 22.28], [10.371, 5.461, 18.481], [8.135, 5.58, 20.892], [6.662, 9.079, 22.28], [2.05, 8.899, 18.072], [0.478, 7.933, 16.123], [4.007, 9.635, 16.328], [7.807, 7.329, 22.704], [5.366, 3.833, 22.652], [5.41, 2.083, 20.695], [2.67, 4.046, 17.501], [1.412, 9.078, 22.282], [7.149, 2.323, 15.571], [1.186, 2.793, 16.822], [1.412, 5.579, 22.283], [3.999, 7.33, 21.181], [6.748, 0.933, 17.978], [9.263, 2.028, 16.975], [1.412, 2.079, 22.28], [0.116, 0.333, 22.654], [4.074, 3.832, 19.025], [9.249, 3.83, 21.18], [9.248, 7.332, 21.18], [0.116, 7.335, 22.656], [0.161, 2.084, 20.697], [9.319, 3.764, 19.074], [5.85, 8.748, 17.645], [4.035, 9.042, 18.492], [7.59, 4.287, 16.596], [2.884, 9.079, 20.892], [6.44, 3.651, 18.139], [0.161, 1.798, 15.334], [7.808, 0.329, 22.703], [1.936, 9.788, 14.006], [6.528, 1.476, 13.909], [4.222, 5.395, 16.916], [2.557, 7.327, 22.705], [2.884, 2.082, 20.891], [9.797, 7.339, 18.949], [8.134, 9.081, 20.892], [3.007, 0.515, 12.811], [2.558, 3.829, 22.706], [9.377, 5.068, 16.814], [9.248, 0.331, 21.179], [1.511, 5.769, 17.206], [5.23, 2.061, 18.526], [0.795, 0.165, 16.612], [3.997, 0.331, 21.179], [5.366, 0.334, 22.653], [0.163, 5.585, 20.698], [8.134, 2.081, 20.89], [5.365, 7.333, 22.656], [0.007, 9.139, 18.286], [0.162, 9.083, 20.696], [9.141, 0.457, 14.896], [9.758, 3.398, 14.378], [6.663, 5.579, 22.282], [5.413, 9.083, 20.697], [4.184, 7.15, 19.1], [4.553, 1.415, 14.37], [7.808, 3.829, 22.705], [0.078, 2.291, 18.569], [4.077, 0.454, 19.077], [4.627, 5.838, 14.818], [1.367, 3.938, 18.985], [3.87, 2.332, 16.805], [6.387, 4.918, 15.012], [8.794, 9.46, 17.165], [2.118, 1.817, 14.521], [0.782, 5.596, 14.666], [8.471, 8.973, 13.604], [9.89, 9.51, 12.163], [9.893, 0.404, 19.071], [8.027, 0.544, 16.654], [9.785, 5.107, 13.513], [9.343, 5.746, 10.168]]}, "run_times": ["melt and quench of 2 cells with the learned potential PET-MAD, 64 runs (158 atoms): 1,996 to 6,061 s each on 4 vCPUs (AMD EPYC, Intel Xeon).", "r²SCAN relaxation, 128 runs (158 atoms): 222 to 3,724 s each on 16 vCPUs (AMD EPYC, Intel Xeon).", "HSE06 single point, 4 runs (158 atoms): 370 to 707 s each on 16 vCPUs (AMD EPYC, Intel Xeon)."]}